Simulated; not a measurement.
{"formula": "RbAuBr3", "space_group": "C2/m", "property": "Seebeck coefficient against doping and temperature", "of": {"carriers": "holes"}, "method": {"name": "Boltzmann equation at a constant relaxation time, on HSE06's bands with spin–orbit coupling, as our own script fitted them to its levels and r²SCAN's", "program": "The DFT code and BoltzTraP2 26.3.1", "known_error": "In our tests on 16 doped crystals with gaps under 1 eV in r²SCAN, it missed 66 measured coefficients by 20 μV/K in the median, and nine in ten by under 70."}, "notes": ["BoltzTraP2 interpolated the bands from 712 k-points that symmetry leaves distinct, and misses further points near the edges by about 1 meV.", "Each mass is that of one parabolic band with as many holes and the same conductivity or Seebeck coefficient. Those are of the holes alone, and count the undoped crystal's own among them.", "While one sign of carrier conducts, the coefficient depends on how the relaxation time changes with energy, and not on its length. The second set of values has scattering in proportion to the density of states, which in doped crystals missed measurements by more, nearly always falling short, and sometimes had the wrong sign.", "Doping only moves the Fermi level in the static crystal's bands, which is crude at 10²¹ per cm³. Phonon drag and polarons are left out, and whether the crystal can be so doped or so heated isn't calculated."], "caution": "Some of these results are doubtful; see the notes after them.", "values": {"net_doping_per_cm3": [1e+18, 1e+19, 1e+20, 1e+21], "seebeck_coefficient_microvolt_per_K": {"300 K": [461, 271, 124, 35], "600 K": [581, 388, 207, 65], "900 K": [191, 434, 257, 88]}, "seebeck_coefficient_with_scattering_by_density_of_states_microvolt_per_K": {"300 K": [378, 190, 52, 24], "600 K": [483, 293, 121, 38], "900 K": [-32, 337, 178, 58]}, "seebeck_coefficient_by_axis_microvolt_per_K": {"best conducting": {"300 K": [450, 259, 110, 38], "600 K": [565, 371, 192, 70], "900 K": [61, 425, 244, 93]}, "second": {"300 K": [486, 297, 145, 31], "600 K": [604, 414, 227, 60], "900 K": [300, 443, 272, 84]}, "third": {"300 K": [452, 261, 117, 41], "600 K": [580, 385, 208, 67], "900 K": [597, 447, 258, 83]}}, "conductivity_over_relaxation_time_1e18_per_ohm_m_s": {"300 K": [0.092, 0.91, 8.4, 56], "600 K": [0.079, 0.78, 7.4, 53], "900 K": [0.15, 0.68, 6.4, 49]}, "conductivity_over_relaxation_time_by_axis_1e18_per_ohm_m_s": {"best conducting": {"300 K": [0.17, 1.7, 14, 82], "600 K": [0.13, 1.3, 12, 77], "900 K": [0.24, 1.0, 9.6, 71]}, "second": {"300 K": [0.084, 0.85, 9.5, 74], "600 K": [0.091, 0.9, 9.2, 70], "900 K": [0.2, 0.88, 8.5, 65]}, "third": {"300 K": [0.02, 0.2, 1.7, 12], "600 K": [0.016, 0.16, 1.5, 11], "900 K": [0.021, 0.14, 1.3, 10]}}, "undoped_seebeck_coefficient_microvolt_per_K": {"600 K": -135, "900 K": -88}, "undoped_seebeck_coefficient_with_scattering_by_density_of_states_microvolt_per_K": {"600 K": -278, "900 K": -260}, "undoped_seebeck_coefficient_by_axis_microvolt_per_K": {"best conducting": {"600 K": -349, "900 K": -212}, "second": {"600 K": 104, "900 K": 47}, "third": {"600 K": 838, "900 K": 634}}, "undoped_conductivity_over_relaxation_time_1e18_per_ohm_m_s": {"600 K": 0.0078, "900 K": 0.15}, "undoped_conductivity_over_relaxation_time_by_axis_1e18_per_ohm_m_s": {"best conducting": {"600 K": 0.013, "900 K": 0.26}, "second": {"600 K": 0.0093, "900 K": 0.17}, "third": {"600 K": 0.00065, "900 K": 0.012}}, "undoped_carriers_of_each_sign_per_cm3": {"600 K": 3.9e+16, "900 K": 8.7e+17}, "fermi_level_below_the_valence_band_top_eV": {"300 K": [-0.07, 0.0, 0.09, 0.28], "600 K": [-0.21, -0.09, 0.05, 0.28], "900 K": [-0.35, -0.2, -0.01, 0.26]}, "conductivity_mass_in_electron_masses": {"300 K": [0.31, 0.31, 0.34, 0.5], "600 K": [0.36, 0.36, 0.38, 0.53], "900 K": [0.42, 0.42, 0.44, 0.58]}, "seebeck_mass_in_electron_masses": {"300 K": [0.78, 0.81, 1.0, 1.2], "600 K": [1.0, 1.0, 1.1, 1.1], "900 K": [1.1, 1.1, 1.1, 1.0]}, "highest_power_factor_over_relaxation_time_1e10_W_per_m_K2_s": {"300 K": 14, "600 K": 37, "900 K": 54}, "doping_at_that_power_factor_per_cm3": {"300 K": 2e+20, "600 K": 3e+20, "900 K": 3e+20}, "seebeck_coefficient_at_that_power_factor_microvolt_per_K": {"300 K": 96, "600 K": 141, "900 K": 164}, "with_a_coefficient_of_at_least_100_microvolt_per_K": {"highest_power_factor_over_relaxation_time_1e10_W_per_m_K2_s": {"300 K": 13}, "doping_at_that_power_factor_per_cm3": {"300 K": 2e+20}, "seebeck_coefficient_at_that_power_factor_microvolt_per_K": {"300 K": 101}}, "gap_of_these_bands_eV": 0.76}, "structure": {"cell": {"a": 12.751, "b": 7.342, "c": 8.022, "beta": 120.32}, "sites": [["Rb", "4i", 0.2656, 0, 0.7676], ["Au", "2a", 0, 0, 0], ["Au", "2d", 0, 0.5, 0.5], ["Br", "4i", 0.279, 0, 0.3467], ["Br", "8j", 0.0308, 0.2382, 0.8082]], "relaxed_in": "r²SCAN+rVV10", "starting_structure": "a measured one from the Crystallography Open Database"}, "ground_state": {"method": "r²SCAN+rVV10", "program": "dft", "energy_above_hull_meV_per_atom": 0, "magnetic_order": "none"}, "notes_on_the_results": {"notes": ["The bands are r²SCAN's, corrected by a fit to HSE06's own levels at 38 k-points. Near the edges the fit misses a point that is left out of it by about 7 meV, on average.", "The bands have a gap of 0.76 eV, against a gap of 0.39 eV in r²SCAN with spin–orbit coupling. HSE06 was made self-consistent on a thin k-mesh, which can widen a narrow gap by about 0.05 eV.", "Within 0.3 eV of their top, the valence bands have maxima at a point near k = (0.5, 0, −0.42) (2 valleys) and at a point near k = (0, 0.39, 0) (2 valleys, 0.07 eV lower). Here k is in the reciprocal axes of the conventional cell. Valleys with a barrier of under 15 meV between them count as one.", "The undoped crystal's own electrons and holes change the coefficient by 10 μV/K or more up to 10¹⁹ per cm³ at 900 K, and the second set's often at heavier doping and lower temperature too. Those values hang on the gap, and on giving electrons and holes the same relaxation time.", "The undoped values hang on the gap, and the coefficient above all on the assumption that electrons and holes have the same relaxation time. At 600 K they hold only for a perfect crystal, since a real one's defects can outnumber so few carriers. At 300 K the gap is too wide for the sums to give them.", "The values without an axis are for grains of all orientations side by side. In so low a symmetry the axes are the conductivity's principal ones, which are found anew at each doping and temperature. It can conduct under 5% as well along the third as it does at best, so the coefficient there is of little use, and a few carriers of the other sign can set it.", "The highest power factor is sought among the dopings of 10¹⁷ to 10²¹ per cm³ that give the coefficient the carriers' own sign, and leave the Fermi level within 0.5 eV of the gap. At 300 K its coefficient is under 100 μV/K in size, so the carriers' own conduction of heat would leave a poor thermoelectric.", "The remaining notes are on the crystal's structure and ground state.", "In r²SCAN+rVV10, a gap as narrow as this crystal's is often half the real one, or less."]}, "run_times": {"this_property": ["r²SCAN single point, 2 runs (10 atoms): 6 s (3×3×3 k-mesh) and 13 s (120 k-points) on 4 vCPUs (AMD EPYC).", "r²SCAN single point with band energies (10 atoms, 72 k-points, bands at 115 k-points): 12 s on 16 vCPUs (AMD EPYC).", "r²SCAN single point with band energies, 2 runs (10 atoms, 72 k-points): 10 s (bands at 11 k-points) and 12 s (bands at 20 k-points) on 4 vCPUs (AMD EPYC).", "r²SCAN+SOC single point with band energies, 11 runs (10 atoms, 60 k-points): from 10 s (bands at 7 k-points) to 62 s (bands at 135 k-points) on 16 vCPUs, summing to 5.4 min.", "Gaussian-process model of a hybrid's correction to the bands, 3 runs: 1 to 3 s each on 4 vCPUs (AMD EPYC), summing to 6 s.", "HSE06+SOC single point with band energies, 2 runs (10 atoms, 16 k-points, light settings): 1.7 min (bands at 13 k-points) and 3.4 min (bands at 18 k-points) on 16 vCPUs (Intel Xeon).", "BoltzTraP2, band interpolation and Boltzmann transport (10 atoms, 4 bands, 712 irreducible k-points): 25 s on 4 vCPUs (AMD EPYC).", "BoltzTraP2, band interpolation and search for valleys (10 atoms, 4 bands, 712 irreducible k-points): 26 s on 4 vCPUs (AMD EPYC).", "Together these used 3.0 vCPU-hours."]}}